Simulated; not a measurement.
{"formula": "Y4Ga3Sn", "space_group": "Imm2", "property": "Bader charges", "method": {"name": "r²SCAN, with Bader's analysis of the density", "program": "our DFT code", "known_error": "In our tests on over 100 crystals, our DFT code's and VASP's mean charges of an element differed by 0.01 e in the median, and by about 0.3 e at most, in perchlorates, where our DFT code's match a calculation with all the electrons."}, "notes": ["Sites are numbered by element in the order of the structure's list, and are given only where an element's atoms differ by 0.05 e or more.", "A Bader charge is not an oxidation state: in a salt it's usually smaller, and in an alloy it also counts how the atoms share the space.", "Our own script averages the atoms' charges, and gives any maximum of the density on a bond between two like atoms of a non-metal or metalloid to those atoms.", "The values leave out spin–orbit coupling."], "caution": "Some of these results are doubtful; see the notes after them.", "structure": {"cell": {"a": 4.245, "b": 4.251, "c": 21.948}, "sites": [["Y", "2a", 0, 0, 0], ["Y", "2a", 0, 0, 0.3927], ["Y", "2b", 0, 0.5, 0.147], ["Y", "2b", 0, 0.5, 0.7576], ["Ga", "2a", 0, 0, 0.5307], ["Ga", "2a", 0, 0, 0.8607], ["Ga", "2b", 0, 0.5, 0.2874], ["Sn", "2b", 0, 0.5, 0.6118]], "relaxed_in": "r²SCAN", "starting_structure": "a calculated one, made by putting other elements into a structure from the Materials Project or the Crystallography Open Database and relaxing it with the learned potential PET-OMat"}, "values": {"mean_charges_e": null}, "ground_state": {"method": "r²SCAN", "program": "our DFT code", "energy_above_hull_meV_per_atom": 21, "magnetic_order": "ferromagnetic", "kind_of_order_is_decided_in_this_method": false}, "notes_on_the_results": {"notes": ["A run for this analysis departs from the ground state's: a moment differs by 0.18 μB. So one of the two isn't converged, or they are in different states. For that reason its figures, which follow, don't count as the crystal's values.", "Bader charges, in e, as each element's mean: Y +1.55, Ga −1.52 and Sn −1.65.", "Where an element's atoms differ, their charges by site are: Ga1 −1.41, Ga2 −1.58 and Ga3 −1.57.", "The atoms' regions have mean volumes, in Å³, of: Y 18.1, Ga 30.1 and Sn 35.5.", "The remaining notes are on the crystal's structure and ground state.", "Another structure of this formula, one from Alexandria in space group Pmm2, lies 11 meV per atom below the crystal.", "The magnetic order is undecided, since the lowest states are too close to rank with confidence. DFT often gives a metal weak moments that the real one lacks, so this one's may not be real."]}, "run_times": {"this_property": ["Our DFT code, r²SCAN single point with Bader charges (8 atoms, 480 k-points, spin-polarised): 58 s on 16 vCPUs (AMD EPYC)."]}}